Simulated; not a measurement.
{"formula": "Ti5N3H2", "space_group": "R-3m", "property": "plasma frequency and Fermi velocity", "method": {"name": "r²SCAN", "program": "The DFT code and BoltzTraP2 26.3.1", "known_error": "In our tests on 28 metals, its plasma frequencies missed the measured ones by 13% in the median and were mostly too high, most of all in the magnets Fe and FeSn, at 1.7 and 2.6 times the measured."}, "notes": ["BoltzTraP2 interpolated the bands from 612 irreducible k-points. The sums over the Fermi surface are at 300 K, without spin–orbit coupling. The plasma frequency is Drude's, unscreened. All electrons are taken to have one mean free path λ, which isn't calculated. Correlations that make electrons heavier are left out."], "values": {"plasma_frequency_eV": 2.84, "rms_fermi_velocity_1e5_m_per_s": 2.44, "resistivity_times_mean_free_path_1e-16_ohm_m2": 16.2, "lowest_plasma_frequency_eV": 2.69, "highest_plasma_frequency_eV": 2.91, "resistivity_times_mean_free_path_along_best_axis_1e-16_ohm_m2": 14.9, "resistivity_times_mean_free_path_along_worst_axis_1e-16_ohm_m2": 19.5}, "structure": {"cell": {"a": 2.989, "c": 36.348}, "sites": [["Ti", "3a", 0, 0, 0], ["Ti", "6c", 0, 0, 0.1983], ["Ti", "6c", 0, 0, 0.3986], ["N", "3b", 0, 0, 0.5], ["N", "6c", 0, 0, 0.2995], ["H", "6c", 0, 0, 0.0997]], "relaxed_in": "r²SCAN", "starting_structure": "a calculated one, made by putting other elements into a structure from the Materials Project or the Crystallography Open Database and relaxing it with the learned potential PET-OMat"}, "ground_state": {"method": "r²SCAN", "program": "dft", "energy_above_hull_meV_per_atom": 59, "magnetic_order": "none"}, "notes_on_the_results": {"notes": ["The plasma frequency is 2.91 eV in the ab plane and 2.69 along c, with a root mean square of 2.84. On their own k-mesh, these sums have 0.49 states per eV and atom at the Fermi level.", "The resistivity times λ is 14.9 × 10⁻¹⁶ Ω m² in the ab plane and 19.5 along c, with a harmonic mean of 16.2."]}, "run_times": {"this_property": ["r²SCAN single point with band energies (10 atoms, 578 k-points, bands at 111 k-points): 14 s on 4 vCPUs (Intel Xeon).", "r²SCAN single point with band energies, 4 runs (10 atoms, 578 k-points): from 9 s (bands at 320 k-points) to 14 s (bands at 612 k-points) on 16 vCPUs (Intel Xeon), summing to 44 s.", "BoltzTraP2, band interpolation and Boltzmann transport, 3 runs (10 atoms, 6 bands): from 4 s (111 irreducible k-points) to 8 s (612 irreducible k-points) on 4 vCPUs, summing to 16 s.", "Together these used 14 vCPU-minutes."]}}